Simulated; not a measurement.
{"formula": "CaSnS2F", "space_group": "P4/nmm", "property": "Seebeck coefficient against doping and temperature", "of": {"carriers": "holes"}, "method": {"name": "Boltzmann equation at a constant relaxation time, on HSE06's bands with spin–orbit coupling, as our own script fitted them to its levels and r²SCAN's", "program": "The DFT code and BoltzTraP2 26.3.1", "known_error": "In our tests on five undoped semimetals at 300 K, it had the wrong sign in two, and missed the measured coefficients by 8 to 79 μV/K, while it gave another, Fe₂VAl, a false gap of about 1 eV. In later tests with the DFT code on ScAs and WSi₂, whose bands overlap by over 1 eV, it had the right signs, and missed their small coefficients by up to 7 μV/K. Our only test on a doped crystal whose bands overlap by over 0.1 eV in r²SCAN was Cu₃SbSe₄, which is really a semiconductor, and there it missed measured coefficients by up to 370 μV/K."}, "notes": ["Each mass is that of one parabolic band with as many holes and the same conductivity or Seebeck coefficient. Those are of the holes alone, and count the undoped crystal's own among them. The Seebeck mass is null where no such band was found.", "While one sign of carrier conducts, the coefficient depends on how the relaxation time changes with energy, and not on its length. The second set of values has scattering in proportion to the density of states, which in doped crystals missed measurements by more, nearly always falling short, and sometimes had the wrong sign. Among undoped semimetals it had the measured sign in CoSi, NbP, NbAs, TaAs and ScAs, but on r²SCAN's bands not in Fe₂VAl.", "Doping only moves the Fermi level in the static crystal's bands, which is crude at 10²¹ per cm³. Phonon drag and polarons are left out, and whether the crystal can be so doped or so heated isn't calculated."], "caution": "Some of these results are doubtful; see the notes after them.", "values": {"seebeck_coefficient_microvolt_per_K": null}, "structure": {"origin_choice": 2, "cell": {"a": 3.761, "c": 14.019}, "sites": [["Ca", "2c", 0.25, 0.25, 0.0967], ["Sn", "2c", 0.25, 0.25, 0.6426], ["S", "2c", 0.25, 0.25, 0.396], ["S", "2c", 0.25, 0.25, 0.814], ["F", "2a", 0.75, 0.25, 0]], "relaxed_in": "r²SCAN+rVV10", "starting_structure": "a calculated one from the Alexandria database"}, "ground_state": {"method": "r²SCAN+rVV10", "program": "dft", "energy_above_hull_meV_per_atom": 45, "magnetic_order": "none"}, "notes_on_the_results": {"notes": ["The interpolation misses further points by about 19 meV, which is more than our check allows. So the figures are only a guide, and aren't counted as this crystal's values.", "The bands are r²SCAN's, corrected by a fit to HSE06's own levels at 52 k-points. Near the edges the fit misses a point that is left out of it by about 4 meV, on average.", "The bands have an overlap of 3.80 eV, against an overlap of 3.40 eV in r²SCAN with spin–orbit coupling. A narrow gap or an overlap can change much with the method, and these results with it.", "Within 0.3 eV of their top, the valence bands have maxima at R (2 valleys). Valleys with a barrier of under 15 meV between them count as one.", "BoltzTraP2 interpolated the bands from 681 k-points that symmetry leaves distinct, and misses further points in and around the overlap by about 19 meV.", "If the real crystal has a gap, even HSE06 may leave it too narrow or closed, since the structure was relaxed without one, which can move the bonds that set it.", "The undoped crystal's own electrons and holes change the coefficient by 10 μV/K or more up to 10²⁰ per cm³ at 300 K, up to 10²¹ at 600 K and up to 10²¹ at 900 K, and the second set's often at heavier doping and lower temperature too. Those values, of which some even have their sign reversed, hang on the overlap, and on giving electrons and holes the same relaxation time.", "The undoped values hang on the overlap, and the coefficient above all on the assumption that electrons and holes have the same relaxation time.", "The values without an axis are for grains of all orientations side by side. It can conduct under 5% as well along c as it does at best, so the coefficient there is of little use, and a few carriers of the other sign can set it.", "No doping that was calculated gives the coefficient the carriers' own sign, so they have no power factor."]}, "run_times": {"this_property": ["r²SCAN single point, 2 runs (10 atoms): 9 s (50 k-points) and 20 s (484 k-points) on 4 vCPUs (AMD EPYC).", "r²SCAN single point with band energies (10 atoms, 256 k-points, bands at 130 k-points): 12 s on 16 vCPUs (AMD EPYC).", "r²SCAN+SOC single point with band energies, 10 runs (10 atoms, 256 k-points): from 13 s (bands at 10 k-points) to 76 s (bands at 130 k-points) on 16 vCPUs (Intel Xeon), summing to 6.4 min.", "Gaussian-process model of a hybrid's correction to the bands, 4 runs: 1 s each on 4 vCPUs (AMD EPYC), summing to 4 s.", "HSE06+SOC single point with band energies, 3 runs (10 atoms, 36 k-points, light settings): from 67 s (bands at 12 k-points) to 3.2 min (bands at 18 k-points) on 16 vCPUs (Intel Xeon), summing to 6.0 min.", "BoltzTraP2, band interpolation and Boltzmann transport (10 atoms, 14 bands, 681 irreducible k-points): 16 s on 4 vCPUs (AMD EPYC).", "BoltzTraP2, band interpolation and search for valleys (10 atoms, 14 bands, 681 irreducible k-points): 11 s on 4 vCPUs (AMD EPYC).", "Together these used 3.4 vCPU-hours."]}}